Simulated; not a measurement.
{"formula": "Cr2Pt6B", "space_group": "Fm-3m", "property": "Bader charges", "method": {"name": "r²SCAN, with Bader's analysis of the density", "program": "our DFT code", "known_error": "In our tests on over 100 crystals, our DFT code's and VASP's mean charges of an element differed by 0.01 e in the median, and by about 0.3 e at most, in perchlorates, where our DFT code's match a calculation with all the electrons."}, "notes": ["A Bader charge is not an oxidation state: in a salt it's usually smaller, and in an alloy it also counts how the atoms share the space.", "Our own script averages the atoms' charges, and gives any maximum of the density on a bond between two like atoms of a non-metal or metalloid to those atoms.", "Electrons between the atoms, as in an electride, count as an atom's unless the density has a maximum there.", "The values leave out spin–orbit coupling.", "The remaining notes are on the crystal's structure and ground state.", "r²SCAN puts the magnetic metals Cr, Fe and Co too low in energy beside many of their compounds, so one that has been made can seem unstable, most of all where that element is among its competing phases.", "r²SCAN can give a metal moments that are too large, or that the real one lacks, and can choose the wrong order."], "structure": {"cell": {"a": 8.049}, "sites": [["Cr", "8c", 0.25, 0.25, 0.25], ["Pt", "24e", 0.2574, 0, 0], ["B", "4a", 0, 0, 0]], "relaxed_in": "r²SCAN", "starting_structure": "a calculated one from the Alexandria database"}, "values": {"mean_charges_e": {"Cr": 1.14, "Pt": -0.47, "B": 0.56}, "mean_basin_volumes_Å3": {"Cr": 10.5, "Pt": 17.5, "B": 4.6}}, "ground_state": {"method": "r²SCAN", "program": "our DFT code", "energy_above_hull_meV_per_atom": 33, "magnetic_order": "ferromagnetic"}, "run_times": {"this_property": ["Our DFT code, r²SCAN single point with Bader charges (9 atoms, 9×9×9 k-mesh, spin-polarised): 50 s on 4 vCPUs (AMD EPYC)."]}}